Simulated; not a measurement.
{"series": "Core levels after adsorption of aromatic rings on hydroxylated monoclinic HfO₂(-111), with 2.3 terminal OH and 2.3 bridging OH per nm²", "what_changes": "the ring", "about": "These values are gathered from the members' own records, and the series may have further members that aren't given here. A pair of members is compared in the methods that have both. The methods disagree on it if two put it in opposite orders, each by more than any stated margin, and it's otherwise too close to tell if one is within that margin. Signs are counted likewise. A percentage is null where the mean size is within the margin. Agreement between methods doesn't show that they're right.", "quantities": [{"quantity": "N 1s binding energy from the clean face's vacuum level, in eV", "methods_and_checks": ["Plane-wave PAW DFT in VASP 6.6.1, as the difference of total energies with and without a core hole, corrected on a surface for the hole's periodic images. Each functional takes the same structure, which r²SCAN+rVV10 in our DFT code relaxed, mostly from a learned potential's proposal. Each element's binding energies are tied to one measured line, so the functionals' agreement on their size shows little, and it's their changes between members that test them. The runs have a frozen core, and on our test molecules r²SCAN's 2p shifts of Al, Si, P and S were on average 6 to 7% larger than all-electron PySCF's, by up to 0.6 eV, and some metals' were off by as large a share or more. A small shift whose initial- and final-state parts nearly cancel can be off by a larger one. A member with unlike atoms of an element gives the sort that its note names. Unless the quantity names an element, that atom can be of another element from one member to the next, as the one that binds comes first. Outside metals each face has its own zero, its vacuum level, so a change of binding energy between faces includes that of their potentials, and spectra wouldn't show it as it stands. Members can differ in their site and coverage, and their own records have the known errors."], "members": [{"member": "pyridine", "note": "1s of N in pyridine, bonded to 2 C, and to Hf of the surface; its sort is unchecked against measurements", "r²SCAN": 405.13, "HSE06": 405.22, "PBEsol": 405.18}, {"member": "pyrrole", "note": "1s of N in pyrrole, bonded to H and 2 C; its sort is unchecked against measurements", "r²SCAN": 405.13, "HSE06": 405.17, "PBEsol": 405.12}, {"member": "imidazole", "note": "1s of N in imidazole, bonded to 2 C, and to Hf of the surface; its sort is unchecked against measurements", "r²SCAN": 405.07, "HSE06": 405.15, "PBEsol": 405.13}, {"member": "triazole", "note": "1s of N in triazole, bonded to C and N, and to Hf of the surface; its sort is unchecked against measurements", "r²SCAN": 405.43, "HSE06": 405.52, "PBEsol": 405.49}, {"member": "benzotriazole", "note": "1s of N in benzotriazole, bonded to 2 N, and to Hf of the surface; its sort is unchecked against measurements", "r²SCAN": 406.05, "HSE06": 406.19, "PBEsol": 406.09}], "agreement": {"margin": 0.1, "all methods": {"on_each_member's_sign": {"agree": 5, "disagree": 0}, "on_each_pair's_order": {"agree": 7, "disagree": 0, "too_close_to_tell": 3}}, "HSE06 against r²SCAN": {"on_each_member's_sign": {"agree": 5, "disagree": 0}, "on_each_pair's_order": {"agree": 7, "disagree": 0, "too_close_to_tell": 3}, "mean_difference": 0.088, "mean_absolute_difference_as_percent_of_the_mean_size": 0.0, "mean_absolute_difference_in_changes_between_members_as_percent_of_their_mean_size": 9.3}, "PBEsol against r²SCAN": {"on_each_member's_sign": {"agree": 5, "disagree": 0}, "on_each_pair's_order": {"agree": 7, "disagree": 0, "too_close_to_tell": 3}, "mean_difference": 0.04, "mean_absolute_difference_as_percent_of_the_mean_size": 0.0, "mean_absolute_difference_in_changes_between_members_as_percent_of_their_mean_size": 7.1}}}, {"quantity": "shift of the named atom's line from the free molecule's, in eV", "methods_and_checks": ["Plane-wave PAW DFT in VASP 6.6.1, as the difference of total energies with and without a core hole, corrected on a surface for the hole's periodic images. Each functional takes the same structure, which r²SCAN+rVV10 in our DFT code relaxed, mostly from a learned potential's proposal. Each element's binding energies are tied to one measured line, so the functionals' agreement on their size shows little, and it's their changes between members that test them. The runs have a frozen core, and on our test molecules r²SCAN's 2p shifts of Al, Si, P and S were on average 6 to 7% larger than all-electron PySCF's, by up to 0.6 eV, and some metals' were off by as large a share or more. A small shift whose initial- and final-state parts nearly cancel can be off by a larger one. A member with unlike atoms of an element gives the sort that its note names. Unless the quantity names an element, that atom can be of another element from one member to the next, as the one that binds comes first. Outside metals each face has its own zero, its vacuum level, so a change of binding energy between faces includes that of their potentials, and spectra wouldn't show it as it stands. Members can differ in their site and coverage, and their own records have the known errors."], "members": [{"member": "pyridine", "note": "1s of N in pyridine, bonded to 2 C, and to Hf of the surface; counted from free pyridine's N bonded to 2 C; its sort is unchecked against measurements", "r²SCAN": 0.55, "HSE06": 0.6, "PBEsol": 0.5}, {"member": "pyrrole", "note": "1s of C in pyrrole, bonded to H, N and C, and to Hf of the surface; counted from free pyrrole's C bonded to H, N and C; its sort is unchecked against measurements", "r²SCAN": -0.6, "HSE06": -0.6, "PBEsol": -0.64}, {"member": "thiophene", "note": "2p3/2 of S in thiophene, bonded to 2 C, and to Hf of the surface; counted from free thiophene's S bonded to 2 C; its sort is unchecked against measurements", "r²SCAN": -0.44, "HSE06": -0.41, "PBEsol": -0.52}, {"member": "imidazole", "note": "1s of N in imidazole, bonded to 2 C, and to Hf of the surface; counted from free imidazole's N bonded to 2 C; its sort is unchecked against measurements", "r²SCAN": 0.74, "HSE06": 0.77, "PBEsol": 0.68}, {"member": "triazole", "note": "1s of N in triazole, bonded to C and N, and to Hf of the surface; counted from free triazole's N bonded to C and N; its sort is unchecked against measurements", "r²SCAN": -0.36, "HSE06": -0.35, "PBEsol": -0.42}, {"member": "benzotriazole", "note": "1s of N in benzotriazole, bonded to 2 N, and to Hf of the surface; counted from free benzotriazole's N bonded to 2 N; its sort is unchecked against measurements", "r²SCAN": -0.11, "HSE06": -0.11, "PBEsol": -0.13}], "agreement": {"margin": 0.1, "all methods": {"on_each_member's_sign": {"agree": 6, "disagree": 0}, "on_each_pair's_order": {"agree": 14, "disagree": 0, "too_close_to_tell": 1}}, "HSE06 against r²SCAN": {"on_each_member's_sign": {"agree": 6, "disagree": 0}, "on_each_pair's_order": {"agree": 14, "disagree": 0, "too_close_to_tell": 1}, "mean_difference": 0.02, "mean_absolute_difference_as_percent_of_the_mean_size": 4.3, "mean_absolute_difference_in_changes_between_members_as_percent_of_their_mean_size": 3.6}, "PBEsol against r²SCAN": {"on_each_member's_sign": {"agree": 6, "disagree": 0}, "on_each_pair's_order": {"agree": 14, "disagree": 0, "too_close_to_tell": 1}, "mean_difference": -0.0517, "mean_absolute_difference_as_percent_of_the_mean_size": 11.1, "mean_absolute_difference_in_changes_between_members_as_percent_of_their_mean_size": 3.7}}}, {"quantity": "C 1s binding energy from the clean face's vacuum level, in eV", "methods_and_checks": ["Plane-wave PAW DFT in VASP 6.6.1, as the difference of total energies with and without a core hole, corrected on a surface for the hole's periodic images. Each functional takes the same structure, which r²SCAN+rVV10 in our DFT code relaxed, mostly from a learned potential's proposal. Each element's binding energies are tied to one measured line, so the functionals' agreement on their size shows little, and it's their changes between members that test them. The runs have a frozen core, and on our test molecules r²SCAN's 2p shifts of Al, Si, P and S were on average 6 to 7% larger than all-electron PySCF's, by up to 0.6 eV, and some metals' were off by as large a share or more. A small shift whose initial- and final-state parts nearly cancel can be off by a larger one. A member with unlike atoms of an element gives the sort that its note names. Unless the quantity names an element, that atom can be of another element from one member to the next, as the one that binds comes first. Outside metals each face has its own zero, its vacuum level, so a change of binding energy between faces includes that of their potentials, and spectra wouldn't show it as it stands. Members can differ in their site and coverage, and their own records have the known errors."], "members": [{"member": "pyridine", "note": "1s of C in pyridine, bonded to H, N and C; its sort is unchecked against measurements", "r²SCAN": 291.36, "HSE06": 291.46, "PBEsol": 291.35}, {"member": "pyrrole", "note": "1s of C in pyrrole, bonded to H, N and C, and to Hf of the surface; its sort is unchecked against measurements", "r²SCAN": 290.16, "HSE06": 290.21, "PBEsol": 290.2}, {"member": "thiophene", "note": "1s of C in thiophene, bonded to H, C and S; its sort is unchecked against measurements", "r²SCAN": 290.06, "HSE06": 290.15, "PBEsol": 290.09}, {"member": "imidazole", "note": "1s of C in imidazole, bonded to H and 2 N; its sort is unchecked against measurements", "r²SCAN": 292.26, "HSE06": 292.39, "PBEsol": 292.2}, {"member": "triazole", "note": "1s of C in triazole, bonded to H and 2 N; the mean of 1 at 291.63 and 1 at 292.09 in r²SCAN; its sort is unchecked against measurements", "r²SCAN": 291.86, "HSE06": 292.0, "PBEsol": 291.8}, {"member": "benzotriazole", "note": "1s of C in benzotriazole, bonded to N and 2 C; the mean of 1 at 290.96 and 1 at 291.34 in r²SCAN; its sort is unchecked against measurements", "r²SCAN": 291.15, "HSE06": 291.24, "PBEsol": 291.2}], "agreement": {"margin": 0.1, "all methods": {"on_each_member's_sign": {"agree": 6, "disagree": 0}, "on_each_pair's_order": {"agree": 14, "disagree": 0, "too_close_to_tell": 1}}, "HSE06 against r²SCAN": {"on_each_member's_sign": {"agree": 6, "disagree": 0}, "on_each_pair's_order": {"agree": 14, "disagree": 0, "too_close_to_tell": 1}, "mean_difference": 0.1, "mean_absolute_difference_as_percent_of_the_mean_size": 0.0, "mean_absolute_difference_in_changes_between_members_as_percent_of_their_mean_size": 3.6}, "PBEsol against r²SCAN": {"on_each_member's_sign": {"agree": 6, "disagree": 0}, "on_each_pair's_order": {"agree": 14, "disagree": 0, "too_close_to_tell": 1}, "mean_difference": -0.00167, "mean_absolute_difference_as_percent_of_the_mean_size": 0.0, "mean_absolute_difference_in_changes_between_members_as_percent_of_their_mean_size": 5.5}}}, {"quantity": "shift from the substrate's own line, of a surface atom that the species has changed, in eV", "methods_and_checks": ["Plane-wave PAW DFT in VASP 6.6.1, as the difference of total energies with and without a core hole, corrected on a surface for the hole's periodic images. Each functional takes the same structure, which r²SCAN+rVV10 in our DFT code relaxed, mostly from a learned potential's proposal. Each element's binding energies are tied to one measured line, so the functionals' agreement on their size shows little, and it's their changes between members that test them. The runs have a frozen core, and on our test molecules r²SCAN's 2p shifts of Al, Si, P and S were on average 6 to 7% larger than all-electron PySCF's, by up to 0.6 eV, and some metals' were off by as large a share or more. A small shift whose initial- and final-state parts nearly cancel can be off by a larger one. A member with unlike atoms of an element gives the sort that its note names. Unless the quantity names an element, that atom can be of another element from one member to the next, as the one that binds comes first. Outside metals each face has its own zero, its vacuum level, so a change of binding energy between faces includes that of their potentials, and spectra wouldn't show it as it stands. Members can differ in their site and coverage, and their own records have the known errors."], "members": [{"member": "pyridine", "note": "4f7/2 of surface Hf bonded to 6 O, and to N of the species; its sort is unchecked against measurements", "r²SCAN": 0.2, "HSE06": 0.22, "PBEsol": 0.19}, {"member": "pyrrole", "note": "4f7/2 of surface Hf bonded to 6 O, and to C of the species; its sort is unchecked against measurements", "r²SCAN": 0.17, "HSE06": 0.2, "PBEsol": 0.17}, {"member": "thiophene", "note": "4f7/2 of surface Hf bonded to 6 O, and to S of the species; its sort is unchecked against measurements", "r²SCAN": 0.2, "HSE06": 0.23, "PBEsol": 0.19}, {"member": "imidazole", "note": "4f7/2 of surface Hf bonded to 6 O, and to N of the species; its sort is unchecked against measurements", "r²SCAN": 0.18, "HSE06": 0.19, "PBEsol": 0.17}, {"member": "triazole", "note": "4f7/2 of surface Hf bonded to 6 O, and to N of the species; its sort is unchecked against measurements", "r²SCAN": 0.11, "HSE06": 0.12, "PBEsol": 0.11}, {"member": "benzotriazole", "note": "4f7/2 of surface Hf bonded to 6 O, and to N of the species; its sort is unchecked against measurements", "r²SCAN": 0.11, "HSE06": 0.13, "PBEsol": 0.1}], "agreement": {"margin": 0.1, "all methods": {"on_each_member's_sign": {"agree": 5, "disagree": 0, "too_close_to_tell": 1}, "on_each_pair's_order": {"agree": 0, "disagree": 0, "too_close_to_tell": 15}}, "HSE06 against r²SCAN": {"on_each_member's_sign": {"agree": 6, "disagree": 0}, "on_each_pair's_order": {"agree": 0, "disagree": 0, "too_close_to_tell": 15}, "mean_difference": 0.02, "mean_absolute_difference_as_percent_of_the_mean_size": 12.4, "mean_absolute_difference_in_changes_between_members_as_percent_of_their_mean_size": null}, "PBEsol against r²SCAN": {"on_each_member's_sign": {"agree": 5, "disagree": 0, "too_close_to_tell": 1}, "on_each_pair's_order": {"agree": 0, "disagree": 0, "too_close_to_tell": 15}, "mean_difference": -0.00667, "mean_absolute_difference_as_percent_of_the_mean_size": 4.1, "mean_absolute_difference_in_changes_between_members_as_percent_of_their_mean_size": null}}}]}